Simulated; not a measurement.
{"film": "phosphosilicate glass with one P to eight Si", "gas": "NH₃", "bond": "P–O", "reaction": "P–O + NH₃ → P–NH₂ + H–O", "method": "Plane-wave PAW DFT in VASP 6.6.1, at Γ, in fixed periodic cells with one molecule and no spin. The learned potential PET-MAD, with D3(BJ), proposed paths from each bond's roomiest sides, chose the bonds that DFT repeats, and chose the optimiser's steps. r²SCAN+rVV10 converged every minimum and saddle on its own forces at 400 eV, and relaxed down both sides of each saddle. Vibrations, and the energies that an outcome or a doubt quotes, are also at those settings. The other energies are single points at those structures, at 600 eV and with harder PAW datasets for most non-metals, in r²SCAN+rVV10, r²SCAN, rev-vdW-DF2 and PBE0-D3(BJ), of which the last three may prefer other structures. The top and the products were also tried as a triplet and with opposed spins, in r²SCAN+rVV10.", "cells": "The film is modelled by 5 periodic cells, with no surface, which were chosen from 12 for a low energy and a wide gap. Each was built from chosen groups, with no dangling bond, by Wooten, Winer and Weaire's bond switching on our own rough springs, at a chosen 2.2 g/cm³, so its chemistry is assumed, and a deposited film has more defects. The learned potential PET-MAD-S 1.6 then relaxed each, with or without a brief anneal, and kept whichever of 50 or more local disturbances lowered it, and r²SCAN+rVV10 relaxed it to zero stress. This record uses 3 of them, with their atoms relaxed again in VASP.", "atoms_in_a_cell": {"Si": 32, "P": 4, "O": 74}, "check_against_measurements": "These reactions missed our check against the literature, which is thin, and covers only H₂O and H₂ at Si–O, Ge–O, Si–Si and Si–N. With zero-point energies, r²SCAN+rVV10's lowest energies of reaction were 0.5 to 1.6 eV under four measured enthalpies, in silica, a sodium silicate and amorphous silicon, with one sign right. That mean error of 1.1 eV, or 530% of their size, misses both our first mark of 35% and the looser 0.3 eV that replaced it. Looking afterwards, we found each measured value between our lowest and typical ones, so these quickly made cells' most strained bonds are probably weaker than those that such measurements see. Only two of three measured orders were right, as H₂ came out harder to free from silicon than from its nitride. Two barriers met their mark of 25% on average, which says little: H₂'s release from silicon was 36% too high, and SiO₂'s typical barrier for H₂O matched a value that a model only extrapolates from the growth of cracks.", "known_errors": "In 14 such reactions of small molecules, all four functionals put the top too low against CCSD(T), by 0.16 to 0.23 eV on average (12 to 18%). So their agreement doesn't bound the error, and a rate may be 10³ to 10⁴ times too high at 25 °C, though tunnelling would raise the true one. Their energies of reaction were 0.03 to 0.05 eV off (4 to 8%). At 26 bonds in films, none of them a sulphide or selenide, our second DFT code agreed in r²SCAN+rVV10 to about 0.01 eV (1 to 2%). So did a 2×2×2 mesh, but for In₂O₃ and silicon's Si–Si, where it was 0.05 to 0.08 eV higher (3 to 13%). The search can miss the molecule's lowest pose near a bond, which leaves a barrier too low. The rest is by the learned potential. In a cell twice as wide, tops moved by 0.05 eV on average (3%) and products by 0.08 eV (13%), mostly down. The choice of random bonds leaves a typical value unsure by about 0.2 eV (11% of a top, and 27% of an energy of reaction), and a lowest value depends on these cells' few most strained bonds. In eight cases of silicon's compounds with no metal, a search with twice the effort moved no lowest or median top or energy of reaction by over 0.07 eV (7% of their mean size).", "definitions": "The molecule H–Y splits across one of the film's bonds M–X, to give M–Y and X–H. Here M is P, X is O, and Y is the molecule's N. Paths on which the molecule first adds to M's P=O, whose O then passes H to X, were searched too. Energies over the free gas include the strain of making room in a cell of fixed volume, which a surface would spare, and which can outweigh the bonds' own energies in a dense film or for a large molecule. The molecule reacts alone, inside the film. A second molecule, a surface, a charge or a radical can lower the barrier greatly. Other reactions, as where H goes to an atom that isn't bonded to M, weren't searched, and may be easier or end lower. These products too may lie lower once they have moved further apart. The top is the path's highest saddle, and the barrier counts from the lowest minimum found before it, which is usually the intact molecule near the bond or bound to M. Its way through the film to that minimum isn't included, and may be the slower step. The potential also proposed other forms of the molecule and of the products near the path's two ends, and the ways between those and the path weren't followed. The energy of reaction is that of the products' lowest form found. Where the film relaxed lower once the gas was taken away, energies count from that. Rates are for one bond, by harmonic transition-state theory, with no tunnelling or back reaction. Only the molecule, M, X and X's own H vibrate, none more softly than 60 cm⁻¹. A prefactor goes with the barrier as given, and so holds the zero-point term. The rate at 1 bar is the rate once there times the chance that a molecule is there, in equilibrium with an ideal gas, and free energies have each gas at 1 bar. The film needn't last at these temperatures.", "search": "The cells have 36 such bonds. The potential searched 24 at random, and 12 more whose tops or products were their cell's lowest in a quicker look at the rest. At the random ones it found a saddle at 24. Those counts aren't DFT's. At each bond with a barrier the potential then tried eight more poses of the intact molecule, and any in which the film had moved far or settled was passed over. DFT relaxed the lowest if it looked likely to add at least 0.08 eV and a tenth to the barrier, beyond any lasting change of the film at the path's start. The potential also tried these bonds' products with Y and P's terminal O exchanged, and DFT relaxed any clearly lower form. Where like gases had a path by way of P=O at a bond, their saddles were tried there too, and the run times include those gases' searches. A bond's products may be those of another path there, with Y on another side of P.", "summary_eV": {"the lowest top over the free gas": {"r²SCAN+rVV10": 1.0, "r²SCAN": 1.28, "rev-vdW-DF2": 0.92, "PBE0-D3(BJ)": 1.11, "note": "The path's stretches weren't all joined by saddles' own descents, so it may have a further hump."}, "the barrier at the bond with the lowest top": {"r²SCAN+rVV10": 1.39, "r²SCAN": 1.41, "rev-vdW-DF2": 1.17, "PBE0-D3(BJ)": 1.42, "note": "The path's stretches weren't all joined by saddles' own descents, so it may have a further hump."}, "the lowest energy of reaction": {"r²SCAN+rVV10": -0.55, "r²SCAN": -0.31, "rev-vdW-DF2": -0.4, "PBE0-D3(BJ)": -0.56}, "a typical top over the free gas": {"r²SCAN+rVV10": 1.34, "r²SCAN": 1.6, "rev-vdW-DF2": 1.28, "PBE0-D3(BJ)": 1.4, "note": "It's over 3 bonds. A doubt at one of them: The path's stretches weren't all joined by saddles' own descents, so it may have a further hump. A doubt at one of them: The path's stretches weren't all joined by saddles' own descents, so it may have a further hump. A doubt at one of them: The path's stretches weren't all joined by saddles' own descents, so it may have a further hump."}, "a typical barrier": {"r²SCAN+rVV10": 1.78, "r²SCAN": 1.79, "rev-vdW-DF2": 1.63, "PBE0-D3(BJ)": 1.8, "note": "It's over 3 bonds. A doubt at one of them: The path's stretches weren't all joined by saddles' own descents, so it may have a further hump. A doubt at one of them: The path's stretches weren't all joined by saddles' own descents, so it may have a further hump. A doubt at one of them: The path's stretches weren't all joined by saddles' own descents, so it may have a further hump."}, "a typical energy of reaction": {"r²SCAN+rVV10": 0.11, "r²SCAN": 0.38, "rev-vdW-DF2": 0.18, "PBE0-D3(BJ)": 0.17, "note": "It's over 3 bonds."}}, "methods_agree_on": {"the sign of the lowest energy of reaction": true, "the sign of a typical energy of reaction": true, "the order of the bonds' tops": true, "the order of their energies of reaction": true}, "bonds": [{"cell": 1, "atoms_M_and_X": [33, 53], "chosen_for": "being typical", "outcome": "The path has 2 saddles. On the way H rests on another atom than X. The molecule rests on another atom than M, and the barrier includes its move from there, where it may split more easily. The products' lowest form is 0.16 eV under the path's own end.", "over_the_free_gas_and_the_bare_film_eV": {"before the top": {"r²SCAN+rVV10": -0.78, "r²SCAN": -0.51, "rev-vdW-DF2": -0.72, "PBE0-D3(BJ)": -0.73}, "top": {"r²SCAN+rVV10": 1.23, "r²SCAN": 1.49, "rev-vdW-DF2": 1.21, "PBE0-D3(BJ)": 1.28}, "products": {"r²SCAN+rVV10": -0.05, "r²SCAN": 0.22, "rev-vdW-DF2": 0.01, "PBE0-D3(BJ)": 0.01}}, "barrier_eV": {"r²SCAN+rVV10": 2.0, "r²SCAN": 2.0, "rev-vdW-DF2": 1.93, "PBE0-D3(BJ)": 2.01}, "r²SCAN+rVV10": {"zero-point_energies_to_add_eV": {"before the top": 0.18, "top": 0.02, "products": 0.09}, "top's_imaginary_wavenumber_with_the_rest_of_the_film_held_per_cm": 1311, "each_step's_start,_saddle_and_end_over_the_path's_start,_at_the_search's_settings,_eV": [[0.0, 2.0, 1.36], [1.23, 1.75, 0.89]], "bare_film": {"M's_neighbours_Å": "O 1.45, O 1.55, O 1.58, O 1.60", "X's_neighbours_Å": "P 1.55, Si 1.64", "angles_at_X_from_M_degrees": [145], "distances_Å": {"M–X": 1.55}, "Bader_charges": {"M": 3.76, "X": -1.6}, "gap_at_Γ_eV": {"r²SCAN+rVV10": 5.77, "PBE0-D3(BJ)": 7.79}}, "before the top": {"distances_Å": {"M–X": 1.54, "M–Y": 3.61, "Y–H": 1.03, "X–H": 4.22}, "Bader_charges": {"M": 3.77, "X": -1.6, "Y": -1.42, "H": 0.5}, "Y's_neighbours_Å": "H 1.02, H 1.03, H 1.03, Si 1.97", "other_bonds_changed": {"made": {"Si–N(Y)": 1}}, "gap_at_Γ_eV": {"r²SCAN+rVV10": 5.22, "PBE0-D3(BJ)": 7.24}}, "top": {"distances_Å": {"M–X": 1.62, "M–Y": 1.89, "Y–H": 1.31, "X–H": 3.26}, "Bader_charges": {"M": 3.68, "X": -1.59, "Y": -1.42, "H": 0.58}, "gap_at_Γ_eV": {"r²SCAN+rVV10": 5.13, "PBE0-D3(BJ)": 7.11}}, "products": {"distances_Å": {"M–X": 3.06, "M–Y": 1.61, "Y–H": 3.1, "X–H": 1.0}, "Bader_charges": {"M": 3.69, "X": -1.5, "Y": -1.65, "H": 0.67}, "Y's_neighbours_Å": "H 1.01, H 1.02, P 1.61", "gap_at_Γ_eV": {"r²SCAN+rVV10": 5.54, "PBE0-D3(BJ)": 7.5}}, "atoms_about_M_at_the_top_Å": "P(M) 0.00 0.00 0.00; O 0.65 -0.20 -1.39; O 0.84 0.43 1.31; O(X) -0.02 -1.58 0.39; O -1.58 0.14 0.36; H(H) 0.56 1.02 -1.49; N(Y) 0.07 1.80 -0.57; H 0.70 2.35 0.01; H -0.80 2.33 -0.65; P -2.80 0.74 -0.44; P 1.02 -0.24 2.74; Si -1.00 -2.85 0.43; O -2.33 0.59 -1.92; O -0.05 -1.12 3.19; O -2.58 -2.50 0.37; O -0.68 -3.82 -0.82; O 1.97 3.33 1.04; O -0.69 -3.65 1.81; O -0.78 1.43 -3.93", "rates": {"25 °C": {"log10_prefactor_per_s": 15.5, "log10_rate_once_there_per_s": -18.4, "log10_rate_at_1_bar_per_s": -18.4, "its_range_over_the_methods": [-20.7, -17.1], "free_energy_of_reaction_eV": 0.5}, "400 °C": {"log10_prefactor_per_s": 14.2, "log10_rate_once_there_per_s": -0.8, "log10_rate_at_1_bar_per_s": -4.8, "its_range_over_the_methods": [-6.8, -4.7], "free_energy_of_reaction_eV": 1.11}, "900 °C": {"log10_prefactor_per_s": 13.9, "log10_rate_once_there_per_s": 5.2, "log10_rate_at_1_bar_per_s": -0.7, "its_range_over_the_methods": [-1.8, -0.6], "free_energy_of_reaction_eV": 1.88}}}, "doubts": ["Some of these results are doubtful; see the notes after them."], "notes_on_the_results": {"doubts": ["The path's stretches weren't all joined by saddles' own descents, so it may have a further hump."]}}, {"cell": 1, "atoms_M_and_X": [34, 70], "chosen_for": "being typical", "outcome": "The path has 2 saddles. On the way H rests on another atom than X. The barrier counts from another minimum of the molecule's, which lies 0.06 eV under the path's start. The products' lowest form is 0.22 eV under the path's own end.", "over_the_free_gas_and_the_bare_film_eV": {"before the top": {"r²SCAN+rVV10": -0.45, "r²SCAN": -0.22, "rev-vdW-DF2": -0.38, "PBE0-D3(BJ)": -0.41}, "top": {"r²SCAN+rVV10": 1.38, "r²SCAN": 1.64, "rev-vdW-DF2": 1.33, "PBE0-D3(BJ)": 1.45}}, "barrier_eV": {"r²SCAN+rVV10": 1.83, "r²SCAN": 1.86, "rev-vdW-DF2": 1.71, "PBE0-D3(BJ)": 1.86}, "r²SCAN+rVV10": {"zero-point_energies_to_add_eV": {"before the top": 0.05, "top": -0.01, "products": 0.11}, "top's_imaginary_wavenumber_with_the_rest_of_the_film_held_per_cm": 1246, "each_step's_start,_saddle_and_end_over_the_path's_start,_at_the_search's_settings,_eV": [[0.0, 1.78, 1.27], [1.01, 1.65, 0.81]], "bare_film": {"M's_neighbours_Å": "O 1.45, O 1.55, O 1.57, O 1.58", "X's_neighbours_Å": "P 1.57, Si 1.62", "angles_at_X_from_M_degrees": [134], "distances_Å": {"M–X": 1.57}, "Bader_charges": {"M": 3.77, "X": -1.59}, "gap_at_Γ_eV": {"r²SCAN+rVV10": 5.77, "PBE0-D3(BJ)": 7.79}}, "before the top": {"distances_Å": {"M–X": 1.57, "M–Y": 5.43, "Y–H": 1.02, "X–H": 5.97}, "Bader_charges": {"M": 3.76, "X": -1.59, "Y": -1.19, "H": 0.39}, "Y's_neighbours_Å": "H 1.02, H 1.02, H 1.02", "gap_at_Γ_eV": {"r²SCAN+rVV10": 4.8, "PBE0-D3(BJ)": 6.74}}, "top": {"distances_Å": {"M–X": 1.6, "M–Y": 1.91, "Y–H": 1.32, "X–H": 2.87}, "Bader_charges": {"M": 3.7, "X": -1.58, "Y": -1.4, "H": 0.57}, "gap_at_Γ_eV": {"r²SCAN+rVV10": 4.8, "PBE0-D3(BJ)": 6.74}}, "products": {"distances_Å": {"M–X": 2.75, "M–Y": 1.6, "Y–H": 3.52, "X–H": 0.97}, "Bader_charges": {"M": 3.75, "X": -1.44, "Y": -1.71, "H": 0.63}, "Y's_neighbours_Å": "H 1.01, H 1.02, P 1.60", "other_bonds_changed": {"made": {"Si–O": 1}}, "gap_at_Γ_eV": {"r²SCAN+rVV10": 5.51, "PBE0-D3(BJ)": 7.47}}, "atoms_about_M_at_the_top_Å": "P(M) 0.00 0.00 0.00; O 0.62 -0.95 1.08; O -0.43 -0.44 -1.45; O(X) -0.56 1.46 0.33; O 1.46 0.58 -0.53; H(H) -0.52 -1.20 1.37; N(Y) -1.59 -0.73 0.76; H -2.22 -0.07 1.21; H -2.14 -1.40 0.23; Si -0.04 2.74 1.18; O -0.07 2.21 2.73; O 1.43 3.18 0.70; O -1.03 3.98 0.99; O -2.64 -0.71 3.52", "rates": {"25 °C": {"log10_prefactor_per_s": 12.0, "log10_rate_once_there_per_s": -19.0, "log10_rate_at_1_bar_per_s": -19.1, "its_range_over_the_methods": [-22.6, -17.5]}, "400 °C": {"log10_prefactor_per_s": 11.1, "log10_rate_once_there_per_s": -2.7, "log10_rate_at_1_bar_per_s": -5.5, "its_range_over_the_methods": [-7.4, -5.1], "free_energy_of_reaction_eV": 1.38}, "900 °C": {"log10_prefactor_per_s": 10.8, "log10_rate_once_there_per_s": 2.9, "log10_rate_at_1_bar_per_s": -0.9, "its_range_over_the_methods": [-2.0, -0.6], "free_energy_of_reaction_eV": 2.16}}}, "doubts": ["Some of these results are doubtful; see the notes after them."], "notes_on_the_results": {"doubts": ["The path's stretches weren't all joined by saddles' own descents, so it may have a further hump."]}}, {"cell": 1, "atoms_M_and_X": [35, 92], "chosen_for": "a low top", "outcome": "The path has 2 saddles. The barrier counts from another minimum of the molecule's, which lies 0.14 eV under the path's start. With the rest of the film held, the reacting atoms have no unstable vibration at the top, so their softest stands in for it, and any rate is rougher. The products' lowest form is 0.31 eV under the path's own end.", "over_the_free_gas_and_the_bare_film_eV": {"before the top": {"r²SCAN+rVV10": -0.39, "r²SCAN": -0.12, "rev-vdW-DF2": -0.25, "PBE0-D3(BJ)": -0.31}, "top": {"r²SCAN+rVV10": 1.0, "r²SCAN": 1.28, "rev-vdW-DF2": 0.92, "PBE0-D3(BJ)": 1.11}, "products": {"r²SCAN+rVV10": -0.4, "r²SCAN": -0.13, "rev-vdW-DF2": -0.27, "PBE0-D3(BJ)": -0.37}}, "barrier_eV": {"r²SCAN+rVV10": 1.39, "r²SCAN": 1.41, "rev-vdW-DF2": 1.17, "PBE0-D3(BJ)": 1.42}, "r²SCAN+rVV10": {"zero-point_energies_to_add_eV": {"before the top": 0.1, "top": 0.15, "products": 0.07}, "each_step's_start,_saddle_and_end_over_the_path's_start,_at_the_search's_settings,_eV": [[0.0, 1.25, 0.15], [0.3, 0.3, 0.15]], "bare_film": {"M's_neighbours_Å": "O 1.45, O 1.56, O 1.57, O 1.59", "X's_neighbours_Å": "P 1.58, P 1.59", "angles_at_X_from_M_degrees": [132], "distances_Å": {"M–X": 1.59}, "Bader_charges": {"M": 3.75, "X": -1.55}, "gap_at_Γ_eV": {"r²SCAN+rVV10": 5.77, "PBE0-D3(BJ)": 7.79}}, "before the top": {"distances_Å": {"M–X": 1.59, "M–Y": 3.79, "Y–H": 1.02, "X–H": 3.35}, "Bader_charges": {"M": 3.76, "X": -1.55, "Y": -1.23, "H": 0.44}, "Y's_neighbours_Å": "H 1.02, H 1.02, H 1.02", "gap_at_Γ_eV": {"r²SCAN+rVV10": 4.75, "PBE0-D3(BJ)": 6.67}}, "top": {"distances_Å": {"M–X": 2.15, "M–Y": 1.82, "Y–H": 1.03, "X–H": 2.28}, "Bader_charges": {"M": 3.62, "X": -1.47, "Y": -1.41, "H": 0.52}, "gap_at_Γ_eV": {"r²SCAN+rVV10": 4.98, "PBE0-D3(BJ)": 6.96}}, "products": {"distances_Å": {"M–X": 3.66, "M–Y": 1.63, "Y–H": 3.46, "X–H": 1.04}, "Bader_charges": {"M": 3.73, "X": -1.46, "Y": -1.62, "H": 0.71}, "Y's_neighbours_Å": "H 1.02, H 1.02, P 1.63", "gap_at_Γ_eV": {"r²SCAN+rVV10": 5.41, "PBE0-D3(BJ)": 7.44}}, "atoms_about_M_at_the_top_Å": "P(M) 0.00 0.00 0.00; O -1.05 -1.00 -0.11; O 1.52 -0.39 -0.14; O 0.10 0.51 1.51; N(Y) -0.63 1.65 -0.43; O(X) 0.24 0.26 -2.12; H(H) -1.39 1.51 -1.12; H -1.02 2.11 0.40; H 0.07 2.25 -0.89; P -0.75 -0.09 -3.19; O -2.19 0.51 -2.57; O -1.04 -1.63 -3.07; O 1.03 3.56 -1.68; O 2.55 1.75 -3.17; O -0.56 0.36 -4.56; O -1.31 4.51 -0.88; P -3.52 1.12 -3.16; O -3.88 2.36 -2.48", "rates": {"25 °C": {"log10_prefactor_per_s": 11.1, "log10_rate_once_there_per_s": -12.5, "log10_rate_at_1_bar_per_s": -14.7, "its_range_over_the_methods": [-19.5, -13.3], "free_energy_of_reaction_eV": 0.12}, "400 °C": {"log10_prefactor_per_s": 11.3, "log10_rate_once_there_per_s": 0.8, "log10_rate_at_1_bar_per_s": -4.2, "its_range_over_the_methods": [-6.3, -3.6], "free_energy_of_reaction_eV": 0.74}, "900 °C": {"log10_prefactor_per_s": 11.2, "log10_rate_once_there_per_s": 5.3, "log10_rate_at_1_bar_per_s": -0.5, "its_range_over_the_methods": [-1.8, -0.2], "free_energy_of_reaction_eV": 1.53}}}, "doubts": ["Some of these results are doubtful; see the notes after them."], "notes_on_the_results": {"doubts": ["The path's stretches weren't all joined by saddles' own descents, so it may have a further hump."]}}, {"cell": 1, "atoms_M_and_X": [36, 74], "chosen_for": "a low top", "outcome": "The path has 2 saddles. On the way H rests on another atom than X. The molecule rests on another atom than M, and the barrier includes its move from there, where it may split more easily.", "over_the_free_gas_and_the_bare_film_eV": {"before the top": {"r²SCAN+rVV10": -0.78, "r²SCAN": -0.51, "rev-vdW-DF2": -0.72, "PBE0-D3(BJ)": -0.73}, "top": {"r²SCAN+rVV10": 1.12, "r²SCAN": 1.4, "rev-vdW-DF2": 1.05, "PBE0-D3(BJ)": 1.2}, "products": {"r²SCAN+rVV10": -0.49, "r²SCAN": -0.22, "rev-vdW-DF2": -0.42, "PBE0-D3(BJ)": -0.44}}, "barrier_eV": {"r²SCAN+rVV10": 1.9, "r²SCAN": 1.91, "rev-vdW-DF2": 1.77, "PBE0-D3(BJ)": 1.93}, "r²SCAN+rVV10": {"zero-point_energies_to_add_eV": {"before the top": 0.18, "top": 0.08, "products": 0.09}, "top's_imaginary_wavenumber_with_the_rest_of_the_film_held_per_cm": 118, "each_step's_start,_saddle_and_end_over_the_path's_start,_at_the_search's_settings,_eV": [[0.0, 1.9, 1.26], [1.38, 1.74, 0.29]], "bare_film": {"M's_neighbours_Å": "O 1.45, O 1.55, O 1.55, O 1.59", "X's_neighbours_Å": "P 1.55, Si 1.64", "angles_at_X_from_M_degrees": [146], "distances_Å": {"M–X": 1.55}, "Bader_charges": {"M": 3.78, "X": -1.6}, "gap_at_Γ_eV": {"r²SCAN+rVV10": 5.77, "PBE0-D3(BJ)": 7.79}}, "before the top": {"distances_Å": {"M–X": 1.54, "M–Y": 2.96, "Y–H": 1.03, "X–H": 3.95}, "Bader_charges": {"M": 3.77, "X": -1.59, "Y": -1.42, "H": 0.48}, "Y's_neighbours_Å": "H 1.02, H 1.03, H 1.03, Si 1.97", "other_bonds_changed": {"made": {"Si–N(Y)": 1}}, "gap_at_Γ_eV": {"r²SCAN+rVV10": 5.23, "PBE0-D3(BJ)": 7.24}}, "top": {"distances_Å": {"M–X": 1.54, "M–Y": 3.17, "Y–H": 3.3, "X–H": 3.28}, "Bader_charges": {"M": 3.77, "X": -1.59, "Y": -1.68, "H": 0.66}, "other_bonds_changed": {"made": {"Si–N(Y)": 1, "O–H(H)": 1}, "parted": {"Si–O": 1}}, "gap_at_Γ_eV": {"r²SCAN+rVV10": 4.42, "PBE0-D3(BJ)": 6.34}}, "products": {"distances_Å": {"M–X": 3.18, "M–Y": 1.62, "Y–H": 4.08, "X–H": 0.98}, "Bader_charges": {"M": 3.7, "X": -1.51, "Y": -1.65, "H": 0.7}, "Y's_neighbours_Å": "H 1.02, H 1.02, P 1.62", "gap_at_Γ_eV": {"r²SCAN+rVV10": 5.75, "PBE0-D3(BJ)": 7.77}}, "atoms_about_M_at_the_top_Å": "P(M) 0.00 0.00 0.00; O -0.41 0.24 -1.37; O(X) -0.85 -1.05 0.73; O -0.10 1.18 1.01; O 1.50 -0.50 0.24; H(H) 0.27 2.03 0.72; Si -1.09 -2.66 0.71; H 1.63 2.22 -1.53; N(Y) 1.99 1.42 -2.03; O -3.10 0.78 0.68; O 0.37 -3.29 0.87; H 2.91 1.10 -1.75; Si 1.14 0.74 -3.32; O 0.69 -0.85 -3.48; O -1.73 -3.14 -0.70; O -0.68 3.33 -1.54; O 3.72 -0.54 -1.07; O -2.22 3.27 0.66; O -0.13 1.72 -3.64; O -2.10 -0.73 3.40; O -2.03 -2.96 2.00; O 0.34 2.93 2.94; O 0.27 4.14 0.67; Si -1.12 4.08 -0.19; Si 0.98 4.15 2.13; O 2.20 0.79 -4.57", "rates": {"25 °C": {"log10_prefactor_per_s": 14.4, "log10_rate_once_there_per_s": -17.7, "log10_rate_at_1_bar_per_s": -17.7, "its_range_over_the_methods": [-20.3, -15.5], "free_energy_of_reaction_eV": 0.05}, "400 °C": {"log10_prefactor_per_s": 13.9, "log10_rate_once_there_per_s": -0.3, "log10_rate_at_1_bar_per_s": -4.3, "its_range_over_the_methods": [-6.4, -3.8], "free_energy_of_reaction_eV": 0.66}, "900 °C": {"log10_prefactor_per_s": 13.8, "log10_rate_once_there_per_s": 5.6, "log10_rate_at_1_bar_per_s": -0.3, "its_range_over_the_methods": [-1.5, 0.0], "free_energy_of_reaction_eV": 1.42}}}, "doubts": ["Some of these results are doubtful; see the notes after them."], "notes_on_the_results": {"doubts": ["The path's stretches weren't all joined by saddles' own descents, so it may have a further hump."]}}, {"cell": 3, "atoms_M_and_X": [33, 68], "chosen_for": "low products", "outcome": "The path has 2 saddles. On the way H rests on another atom than X. The barrier counts from another minimum of the molecule's, which lies 0.70 eV under the path's start. The molecule rests on another atom than M, and the barrier includes its move from there, where it may split more easily.", "over_the_free_gas_and_the_bare_film_eV": {"before the top": {"r²SCAN+rVV10": -0.52, "r²SCAN": -0.27, "rev-vdW-DF2": -0.42, "PBE0-D3(BJ)": -0.51}, "top": {"r²SCAN+rVV10": 1.09, "r²SCAN": 1.36, "rev-vdW-DF2": 1.09, "PBE0-D3(BJ)": 1.14}, "products": {"r²SCAN+rVV10": -0.55, "r²SCAN": -0.31, "rev-vdW-DF2": -0.4, "PBE0-D3(BJ)": -0.56}}, "barrier_eV": {"r²SCAN+rVV10": 1.62, "r²SCAN": 1.63, "rev-vdW-DF2": 1.51, "PBE0-D3(BJ)": 1.66}, "r²SCAN+rVV10": {"zero-point_energies_to_add_eV": {"before the top": 0.18, "top": 0.01, "products": 0.11}, "top's_imaginary_wavenumber_with_the_rest_of_the_film_held_per_cm": 1341, "each_step's_start,_saddle_and_end_over_the_path's_start,_at_the_search's_settings,_eV": [[0.0, 0.95, 0.22], [0.49, 0.76, -0.71]], "bare_film": {"M's_neighbours_Å": "O 1.45, O 1.56, O 1.58, O 1.58", "X's_neighbours_Å": "P 1.58, Si 1.64", "angles_at_X_from_M_degrees": [147], "distances_Å": {"M–X": 1.58}, "Bader_charges": {"M": 3.76, "X": -1.6}, "gap_at_Γ_eV": {"r²SCAN+rVV10": 5.85, "PBE0-D3(BJ)": 7.85}}, "before the top": {"distances_Å": {"M–X": 1.58, "M–Y": 3.76, "Y–H": 1.02, "X–H": 4.21}, "Bader_charges": {"M": 3.78, "X": -1.6, "Y": -1.37, "H": 0.45}, "Y's_neighbours_Å": "H 1.02, H 1.02, H 1.04, Si 2.01", "other_bonds_changed": {"made": {"Si–N(Y)": 1}}, "gap_at_Γ_eV": {"r²SCAN+rVV10": 5.81, "PBE0-D3(BJ)": 7.82}}, "top": {"distances_Å": {"M–X": 1.61, "M–Y": 1.86, "Y–H": 1.3, "X–H": 2.8}, "Bader_charges": {"M": 3.69, "X": -1.6, "Y": -1.45, "H": 0.57}, "gap_at_Γ_eV": {"r²SCAN+rVV10": 5.02, "PBE0-D3(BJ)": 6.96}}, "products": {"distances_Å": {"M–X": 3.78, "M–Y": 1.66, "Y–H": 1.8, "X–H": 0.99}, "Bader_charges": {"M": 3.71, "X": -1.48, "Y": -1.59, "H": 0.66}, "Y's_neighbours_Å": "H 1.02, H 1.02, P 1.66", "gap_at_Γ_eV": {"r²SCAN+rVV10": 5.73, "PBE0-D3(BJ)": 7.75}}, "atoms_about_M_at_the_top_Å": "P(M) 0.00 0.00 0.00; O 0.32 -0.03 1.52; O(X) 0.78 1.04 -0.95; O -1.23 -0.75 -0.75; O 1.02 -1.23 -0.39; N(Y) -1.17 1.33 0.57; H(H) -0.44 0.95 1.57; H -2.12 0.97 0.66; H -1.23 2.20 0.06; Si -1.14 -1.79 -2.01; Si 1.68 2.37 -1.14; O 2.28 2.83 0.32; O 0.76 3.58 -1.67; O 2.93 2.11 -2.12; O -1.78 0.98 3.93", "rates": {"25 °C": {"log10_prefactor_per_s": 15.8, "log10_rate_once_there_per_s": -11.5, "log10_rate_at_1_bar_per_s": -13.7, "its_range_over_the_methods": [-18.2, -13.6], "free_energy_of_reaction_eV": 0.02}, "400 °C": {"log10_prefactor_per_s": 14.5, "log10_rate_once_there_per_s": 2.4, "log10_rate_at_1_bar_per_s": -3.5, "its_range_over_the_methods": [-5.5, -3.4], "free_energy_of_reaction_eV": 0.65}, "900 °C": {"log10_prefactor_per_s": 14.1, "log10_rate_once_there_per_s": 7.2, "log10_rate_at_1_bar_per_s": 0.2, "its_range_over_the_methods": [-0.9, 0.2], "free_energy_of_reaction_eV": 1.45}}}, "doubts": ["Some of these results are doubtful; see the notes after them."], "notes_on_the_results": {"doubts": ["The path's stretches weren't all joined by saddles' own descents, so it may have a further hump."]}}, {"cell": 3, "atoms_M_and_X": [36, 86], "chosen_for": "being typical", "outcome": "The path has 2 saddles. On the way H rests on another atom than X. The barrier counts from another minimum of the molecule's, which lies 0.52 eV under the path's start. With the rest of the film held, the reacting atoms have no unstable vibration at the top, so their softest stands in for it, and any rate is rougher. The products' lowest form is 0.30 eV under the path's own end.", "over_the_free_gas_and_the_bare_film_eV": {"before the top": {"r²SCAN+rVV10": -0.1, "r²SCAN": 0.16, "rev-vdW-DF2": 0.06, "PBE0-D3(BJ)": -0.05}, "top": {"r²SCAN+rVV10": 1.41, "r²SCAN": 1.67, "rev-vdW-DF2": 1.31, "PBE0-D3(BJ)": 1.48}, "products": {"r²SCAN+rVV10": 0.18, "r²SCAN": 0.44, "rev-vdW-DF2": 0.18, "PBE0-D3(BJ)": 0.25}}, "barrier_eV": {"r²SCAN+rVV10": 1.51, "r²SCAN": 1.51, "rev-vdW-DF2": 1.25, "PBE0-D3(BJ)": 1.53}, "r²SCAN+rVV10": {"zero-point_energies_to_add_eV": {"before the top": 0.11, "top": 0.07, "products": 0.08}, "each_step's_start,_saddle_and_end_over_the_path's_start,_at_the_search's_settings,_eV": [[0.0, 0.87, 0.29], [0.17, 0.96, 0.03]], "bare_film": {"M's_neighbours_Å": "O 1.45, O 1.57, O 1.57, O 1.58", "X's_neighbours_Å": "P 1.57, Si 1.63", "angles_at_X_from_M_degrees": [137], "distances_Å": {"M–X": 1.57}, "Bader_charges": {"M": 3.75, "X": -1.6}, "gap_at_Γ_eV": {"r²SCAN+rVV10": 5.85, "PBE0-D3(BJ)": 7.85}}, "before the top": {"distances_Å": {"M–X": 1.57, "M–Y": 3.49, "Y–H": 1.02, "X–H": 4.31}, "Bader_charges": {"M": 3.75, "X": -1.6, "Y": -1.24, "H": 0.41}, "Y's_neighbours_Å": "H 1.01, H 1.02, H 1.02", "gap_at_Γ_eV": {"r²SCAN+rVV10": 4.54, "PBE0-D3(BJ)": 6.46}}, "top": {"distances_Å": {"M–X": 2.25, "M–Y": 1.63, "Y–H": 3.24, "X–H": 1.61}, "Bader_charges": {"M": 3.67, "X": -1.51, "Y": -1.62, "H": 0.68}, "other_bonds_changed": {"made": {"O–H(H)": 1}}, "gap_at_Γ_eV": {"r²SCAN+rVV10": 5.18, "PBE0-D3(BJ)": 7.17}}, "products": {"distances_Å": {"M–X": 3.04, "M–Y": 1.61, "Y–H": 3.18, "X–H": 0.97}, "Bader_charges": {"M": 3.69, "X": -1.46, "Y": -1.66, "H": 0.66}, "Y's_neighbours_Å": "H 1.01, H 1.01, P 1.61", "gap_at_Γ_eV": {"r²SCAN+rVV10": 5.39, "PBE0-D3(BJ)": 7.34}}, "atoms_about_M_at_the_top_Å": "P(M) 0.00 0.00 0.00; O 1.21 0.19 -0.98; O -0.13 0.29 1.53; O -0.84 -1.31 -0.22; N(Y) -0.85 1.26 -0.61; H(H) 1.82 -0.56 -0.72; O(X) 1.62 -1.44 0.62; H -0.42 1.73 -1.39; H -1.44 1.82 -0.01; Si -1.49 -1.88 -1.62; Si -0.97 -0.44 2.74; Si 2.81 -1.12 1.61; O -3.46 0.17 0.16; O 2.32 -0.27 2.91; O 4.01 -0.20 0.93; O 2.50 -2.37 -2.43; O 3.60 -2.49 2.02", "rates": {"25 °C": {"log10_prefactor_per_s": 12.9, "log10_rate_once_there_per_s": -12.6, "log10_rate_at_1_bar_per_s": -20.0, "its_range_over_the_methods": [-24.5, -18.5], "free_energy_of_reaction_eV": 0.71}, "400 °C": {"log10_prefactor_per_s": 12.4, "log10_rate_once_there_per_s": 1.1, "log10_rate_at_1_bar_per_s": -6.3, "its_range_over_the_methods": [-8.3, -5.7], "free_energy_of_reaction_eV": 1.3}, "900 °C": {"log10_prefactor_per_s": 12.3, "log10_rate_once_there_per_s": 5.8, "log10_rate_at_1_bar_per_s": -1.5, "its_range_over_the_methods": [-2.6, -1.1], "free_energy_of_reaction_eV": 2.03}}}, "doubts": ["Some of these results are doubtful; see the notes after them."], "notes_on_the_results": {"doubts": ["The path's stretches weren't all joined by saddles' own descents, so it may have a further hump."]}}], "run_times": ["r²SCAN+rVV10 relaxation of the film alone, in VASP, 3 runs (110 atoms): 235 to 274 s each on 16 vCPUs (Intel Xeon).", "a search for the reaction's paths with the learned potential PET-MAD and D3(BJ), 9 runs (112 to 114 atoms): 3,585 to 12,483 s each on 8 vCPUs (AMD EPYC, Intel Xeon).", "a search for the reaction's paths with the learned potential PET-MAD and D3(BJ), 3 runs (113 atoms): 3,620 to 5,134 s each on 32 vCPUs (AMD EPYC).", "a search from other gases' saddles with the learned potential PET-MAD and D3(BJ), 3 runs (114 atoms): 3,149 to 3,450 s each on 8 vCPUs (AMD EPYC, Intel Xeon).", "a search for the ways between a path's saddles with the learned potential PET-MAD and D3(BJ), 3 runs (114 atoms): 1,473 to 1,727 s each on 8 vCPUs (AMD EPYC, Intel Xeon).", "r²SCAN+rVV10 search for the saddle and its two sides, in VASP, with the learned potential PET-MAD choosing the steps, 6 runs (114 atoms): 2,628 to 6,012 s each on 16 vCPUs (Intel Xeon).", "r²SCAN+rVV10 relaxation of the products, in VASP, with the learned potential PET-MAD choosing the steps, 9 runs (114 atoms): 96 to 640 s each on 16 vCPUs (AMD EPYC, Intel Xeon).", "a search for the products' other forms with the learned potential PET-MAD and D3(BJ), 6 runs (114 atoms): 286 to 360 s each on 4 vCPUs (AMD EPYC).", "r²SCAN+rVV10 relaxation of the film once the gas is taken out, in VASP, with the learned potential PET-MAD choosing the steps, 9 runs (110 atoms): 229 to 978 s each on 16 vCPUs (AMD EPYC, Intel Xeon).", "a search for the molecule's other poses with the learned potential PET-MAD and D3(BJ), 6 runs (114 atoms): 80 to 119 s each on 4 vCPUs (AMD EPYC).", "single points in r²SCAN+rVV10, then rev-vdW-DF2, then r²SCAN, then PBE0-D3(BJ), in VASP, 21 runs (4 to 114 atoms): 165 to 2,002 s each on 16 vCPUs (AMD EPYC, Intel Xeon).", "r²SCAN+rVV10 vibrations of the reacting atoms, by finite differences, in VASP, 24 runs (110 to 114 atoms): 620 to 2,600 s each on 16 vCPUs (AMD EPYC, Intel Xeon).", "r²SCAN+rVV10 single points with no spin, opposed spins and as a triplet, in VASP, 12 runs (114 atoms): 590 to 3,978 s each on 16 vCPUs (AMD EPYC, Intel Xeon).", "r²SCAN+rVV10 relaxation and vibrations of the free gas, in VASP (4 atoms): 650 s on 16 vCPUs (Intel Xeon)."]}